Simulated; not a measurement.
{"formula": "Mg7Au2", "space_group": "P-3m1", "property": "electric field gradients and quadrupole couplings", "method": {"name": "r²SCAN", "program": "dft", "known_error": "These runs use's own PAW data, which differ from the ground state's."}, "notes": ["The gradients are for atoms at rest. Vzz is the tensor's principal value of largest size. A coupling is the size of eQVzz/h, for the isotope's tabulated quadrupole moment Q (Stone, IAEA, INDC(NDS)-0833, 2021). A site's number counts its element's sites in the structure's order.", "Spin–orbit coupling is left out, which can move the gradients at and beside Au. In our tests it moved some heavy elements' by next to nothing, and Bi's in Bi₂Se₃ by over half."], "caution": "Some of these results are doubtful; see the notes after them.", "structure": {"cell": {"a": 4.768, "c": 9.084}, "sites": [["Mg", "1a", 0, 0, 0], ["Mg", "2c", 0, 0, 0.3257], ["Mg", "2d", "1/3", "2/3", 0.1586], ["Mg", "2d", "1/3", "2/3", 0.5443], ["Au", "2d", "1/3", "2/3", 0.84]], "relaxed_in": "r²SCAN", "starting_structure": "a calculated one from the Alexandria database"}, "values": {"sites": {"Mg1": {"Vzz_1e21_V_per_m2": -0.12, "asymmetry": 0.0, "isotope": "25Mg", "quadrupole_coupling_size_MHz": 0.584, "highest_NQR_line_MHz": 0.175}, "Mg2": {"Vzz_1e21_V_per_m2": -0.42, "asymmetry": 0.0, "isotope": "25Mg", "quadrupole_coupling_size_MHz": 2.01, "highest_NQR_line_MHz": 0.603}, "Mg3": {"Vzz_1e21_V_per_m2": 1.37, "asymmetry": 0.0, "isotope": "25Mg", "quadrupole_coupling_size_MHz": 6.57, "highest_NQR_line_MHz": 1.97}, "Mg4": {"Vzz_1e21_V_per_m2": -0.14, "asymmetry": 0.0, "isotope": "25Mg", "quadrupole_coupling_size_MHz": 0.669, "highest_NQR_line_MHz": 0.201}, "Au": {"Vzz_1e21_V_per_m2": 9.28, "asymmetry": 0.0, "Vzz_axis": "along c (towards a neighbouring Mg)", "isotope": "197Au", "quadrupole_coupling_size_MHz": 123, "highest_NQR_line_MHz": 61.4}}}, "ground_state": {"method": "r²SCAN", "program": "dft", "energy_above_hull_meV_per_atom": 75, "magnetic_order": "none"}, "notes_on_the_results": {"notes": ["By Löwdin's projections in the DFT code, Au's d orbitals hold 9.83 electrons, and dxy + dx²−y² − (dxz + dyz)/2 − dz² is −0.01, with z along the axis of Vzz. These counts move charge from anions to cations, so they compare only between sites with like neighbours, and to about 0.03 electron. A positive imbalance makes Vzz more positive, but uneven p orbitals, which aren't counted, often outweigh it.", "The gradient at Au is less sure than the known error says. Those of linear gold(I) were 11 to 38% too small, and those of square-planar gold(III) up to 1.9 mm/s off, most of all where the measured one is near zero.", "At Mg1, Mg2, Mg3 and Mg4, a coarser mesh of k-points may change the gradient by up to a quarter, or by 0.04 × 10²¹ V/m² where it is small."]}, "run_times": {"this_property": ["r²SCAN single point with electric field gradients (9 atoms, 2,601 k-points): 2.0 min on 4 vCPUs (Intel Xeon).", "r²SCAN single point with electric field gradients on a coarser k-mesh as a check (9 atoms, 1,344 k-points): 41 s on 4 vCPUs (Intel Xeon).", "r²SCAN single point (9 atoms, 576 k-points): 19 s on 4 vCPUs (AMD EPYC).", "Together these used 12 vCPU-minutes."]}}